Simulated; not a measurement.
{"formula": "AuInS2", "space_group": "R-3m", "property": "effective masses", "method": {"name": "r²SCAN without spin–orbit coupling or phonons, as the bare bands' conductivity masses, averaged over each edge's carriers at 300 K", "program": "The DFT code and BoltzTraP2 26.3.1", "known_error": "In our tests against HSE06 with spin–orbit coupling, r²SCAN's mean masses were 8% off for the electrons of 12 semiconductors and 13% off for the holes of nine, which were mostly too light."}, "notes": ["A carrier's mass is the harmonic mean over directions.", "The distance to the next band is the least at one k-point, among the states within 0.1 eV of the edge.", "Coordinates of k are in the reciprocal axes of the conventional cell.", "The remaining notes are on the crystal's structure and ground state.", "The gap in r²SCAN is typically 20 to 30% too narrow, by our tests."], "values": {"electron_mass_mₑ": 0.22, "electron_masses_by_direction_mₑ": {"in the ab plane": 0.28, "along c": 0.16}, "electron_density_of_states_mass_mₑ": 0.23, "effective_density_of_conduction_states_at_300_K_per_cm3": 2.7e+18, "conduction_bottom_at": "Γ", "distance_to_the_next_conduction_band_eV": 2.54, "hole_mass_mₑ": 0.63, "hole_masses_by_direction_mₑ": {"in the ab plane": 0.8, "along c": 0.44}, "hole_density_of_states_mass_mₑ": 3.9, "effective_density_of_valence_states_at_300_K_per_cm3": 2e+20, "valence_top_at": "near k = (0, 0.27, 0.91)", "distance_to_the_next_valence_band_eV": 0.65}, "structure": {"cell": {"a": 3.882, "c": 21.91}, "sites": [["Au", "3a", 0, 0, 0], ["In", "3b", 0, 0, 0.5], ["S", "6c", 0, 0, 0.1042]], "relaxed_in": "r²SCAN", "starting_structure": "a calculated one from the Open Quantum Materials Database"}, "ground_state": {"method": "r²SCAN", "program": "dft", "energy_above_hull_meV_per_atom": 0, "magnetic_order": "none"}, "run_times": {"this_property": ["r²SCAN single point with band energies, 7 runs (4 atoms, 108 k-points): from 4 s (bands at 1 k-point) to 9 s (bands at 281 k-points) on 4 vCPUs (AMD EPYC), summing to 51 s.", "BoltzTraP2, band interpolation and Boltzmann transport (4 atoms, 3 bands, 763 irreducible k-points): 37 s on 4 vCPUs (Intel Xeon).", "Together these used 5.9 vCPU-minutes."]}}